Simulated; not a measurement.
{"formula": "Sr2CdPuO6", "space_group": "P2_1/c", "property": "refractive index and optical absorption", "method": {"name": "r²SCAN by independent particles, moved to HSE06's gap, without excitons, local fields, phonons or spin–orbit coupling", "program": "dft", "known_error": "We have no test on magnets, and in our tests on 54 other crystals with direct gaps over 1.2 eV, it missed the refractive index measured below the gap by 3% on average."}, "notes": ["Spin–orbit coupling, which is left out, splits a partly filled f shell, and may change the gap and this spectrum markedly.", "The onsets share the error of HSE06's gap. We have no test on such magnets, and in our tests on four magnetic dioxides of actinides HSE06 missed the measured gap by 0.3 eV on average.", "The remaining notes are on the crystal's structure and ground state.", "A partly filled 5f shell has several states in r²SCAN, and a calculation can end in one that is up to 0.1 eV per atom above the lowest, with another gap and another ranking of the magnetic orders.", "r²SCAN puts the filled 5f levels of plutonium too high and the empty ones too low, so the real gap may be much wider than r²SCAN's, as it was by 1.5 to 2 eV in our tests of three dioxides.", "r²SCAN can choose the wrong magnetic order, or give one to a crystal that really has none."], "caution": "Some of these results are doubtful; see the notes after them.", "values": {"refractive_index_at_long_wavelengths": 2.07, "electronic_permittivity": 4.29, "refractive_index_at_589_nm": 2.14, "refractive_index_at_589_nm_by_polarisation": {"at 24° from a": 2.12, "at 60° from c": 2.15, "along b": 2.15}, "birefringence_at_long_wavelengths": 0.026, "birefringence_at_589_nm": 0.037, "abbe_number": null, "onset_of_direct_absorption_at_1_per_μm_eV": 2.77, "onset_above_band_gap_eV": 0.11, "onset_of_direct_absorption_at_10_per_μm_eV": 4.08, "direct_absorption_at_589_nm_per_μm": 0, "efficiency_of_an_ideal_solar_cell_0.5_μm_thick_by_direct_absorption_percent": 4.1}, "structure": {"cell": {"a": 5.877, "b": 6.021, "c": 10.203, "beta": 125.2}, "sites": [["Sr", "4e", 0.2382, 0.0493, 0.7487], ["Cd", "2a", 0, 0, 0], ["Pu", "2d", 0.5, 0, 0.5], ["O", "4e", 0.1706, 0.1874, 0.4554], ["O", "4e", 0.2575, 0.7185, 0.4459], ["O", "4e", 0.3596, 0.0363, 0.2632]], "relaxed_in": "r²SCAN", "starting_structure": "a calculated one from the Alexandria database"}, "ground_state": {"method": "r²SCAN", "program": "dft", "energy_above_hull_meV_per_atom": 10, "magnetic_order": "antiferromagnetic"}, "notes_on_the_results": {"notes": ["Every transition is moved up by 1.83 eV, which makes the least direct gap 2.66 eV, as in HSE06. That is also its band gap.", "The transition across r²SCAN's least direct gap is forbidden or nearly so: its Kane energy 2|p|²/m is under 0.01 eV. No transition at that point up to 3.0 eV higher has a mean Kane energy of 1 eV.", "Some polarisation reaches 1 per μm at 2.74 eV, but from 2.95 to 3.24 eV none does, and only at 3.92 eV do they all. The first polarisation lies along b and the last at 4° from a, 90° apart. In between, the strongest absorption falls back to 0.00 per μm, at 3.08 eV.", "Up to 10 eV, the mean ε₂, smoothed by 0.1 eV, has peaks of 2.8 at 4.8 eV and 4.9 at 6.5 eV.", "The mean index rises by 0.0619 from 656 to 486 nm, for an Abbe number of 18.4, which doesn't count, since the crystal absorbs at or near those wavelengths.", "Sunlight (AM1.5G) offers 4.4 mA/cm² above the band gap of 2.66 eV, of which a film 500 nm thick on a mirror, with no reflection at its front, absorbs 1.9. With only the radiative loss of a perfect absorber with that gap, a film's efficiency would be 4.1%. That is as uncertain as the absorption near the edge.", "The shift exceeds the gap that it corrects, so the strength of the absorption near the edge is uncertain. Where that absorption is strong, the index is uncertain too, even at long wavelengths. In a magnet one shift for all transitions is crude, and those within an ion's own shell, which colour many such crystals, are missing. With Pu, spin–orbit coupling could lower the edge by anything from almost nothing to about 1.2 eV, and no value from this spectrum is corrected for that. If p, d or f levels of Pu form a band edge, spin–orbit coupling mixes them, which can brighten a weak or forbidden transition, though not one that parity forbids, and can shrink the spread between polarisations. r²SCAN misplaces the f levels of Pu, so the transitions from or to them are unreliable.", "A weaker band lies below the main absorption, and the onset at 1 per μm may be either's.", "The remaining notes are on the crystal's structure and ground state.", "The ground state's moments on plutonium are the spins alone, without the orbital moments that spin–orbit coupling brings. The real moments on plutonium, and their order, may be quite different, or they may vanish.", "The ground state's band edges weren't searched for again with spin–orbit coupling, so its gap with that may be too wide.", "The moments vanish in a run with spin–orbit coupling, so the magnetic order that is given may exist only without it."]}, "run_times": {"this_property": ["HSE06 single point with band energies, 2 runs (40 atoms, 12 k-points, bands at 7 k-points, spin-polarised): 18 to 40 min each on 32 vCPUs (Intel Xeon).", "PBEsol+U single point, 2 runs (40 atoms, 9 k-points, spin-polarised): 66 s to 1.8 min each on 4 vCPUs (Intel Xeon).", "PBEsol+U search for the lowest filling of the orbitals (40 atoms, 9 k-points, spin-polarised, light settings): 13 min on 4 vCPUs (Intel Xeon).", "r²SCAN single point with independent-particle optics, 2 runs (40 atoms, 72 k-points, spin-polarised): 5.5 min (1 k-point for the optics, 140 empty bands) and 2.6 h (212 empty bands, k·p interpolation between the k-points) on 16 vCPUs (Intel Xeon).", "Together these used 74 vCPU-hours."]}}